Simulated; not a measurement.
{"formula": "K2NaIn3I6", "space_group": "C2/m", "property": "electric field gradients and quadrupole couplings", "method": {"name": "r²SCAN+rVV10", "program": "dft", "known_error": "In our tests on 74 crystals, 83 quadrupole couplings of various elements lay typically 10% from the measured ones, and within 25% four times in five, though small ones can be far off."}, "notes": ["The gradients are for atoms at rest. Vzz is the tensor's principal value of largest size. A coupling is the size of eQVzz/h, for the isotope's tabulated quadrupole moment Q (Stone, IAEA, INDC(NDS)-0833, 2021). A site's number counts its element's sites in the structure's order.", "Spin–orbit coupling is left out, which can move the gradients at and beside In and I. In our tests it moved some heavy elements' by next to nothing, and Bi's in Bi₂Se₃ by over half.", "The remaining notes are on the crystal's structure and ground state.", "The gap of a halide in r²SCAN+rVV10 is typically 25 to 35% too narrow, by our tests."], "caution": "Some of these results are doubtful; see the notes after them.", "values": {"sites": {"K": {"Vzz_1e21_V_per_m2": 0.31, "asymmetry": 0.45, "isotope": "39K", "quadrupole_coupling_size_MHz": 0.456, "highest_NQR_line_MHz": 0.235}, "Na": {"Vzz_1e21_V_per_m2": -0.51, "asymmetry": 0.15, "isotope": "23Na", "quadrupole_coupling_size_MHz": 1.29, "highest_NQR_line_MHz": 0.646}, "In1": {"Vzz_1e21_V_per_m2": -1.25, "asymmetry": 0.4, "isotope": "115In", "quadrupole_coupling_size_MHz": 23.3, "highest_NQR_line_MHz": 3.84}, "In2": {"Vzz_1e21_V_per_m2": 0.81, "asymmetry": 0.66, "isotope": "115In", "quadrupole_coupling_size_MHz": 15.1, "highest_NQR_line_MHz": 2.42}, "I1": {"Vzz_1e21_V_per_m2": 2.84, "asymmetry": 0.74, "Vzz_axis": "at 54° to its shortest bond (to Na)", "isotope": "127I", "quadrupole_coupling_size_MHz": 47.2, "highest_NQR_line_MHz": 13.0}, "I2": {"Vzz_1e21_V_per_m2": -1.02, "asymmetry": 0.95, "Vzz_axis": "along b", "isotope": "127I", "quadrupole_coupling_size_MHz": 16.9, "highest_NQR_line_MHz": 4.51}, "I3": {"Vzz_1e21_V_per_m2": 1.27, "asymmetry": 0.42, "Vzz_axis": "at 59° to its shortest bond (to Na)", "isotope": "127I", "quadrupole_coupling_size_MHz": 21.2, "highest_NQR_line_MHz": 6.16}}}, "structure": {"cell": {"a": 21.272, "b": 4.844, "c": 9.764, "beta": 104.65}, "sites": [["K", "4i", 0.3375, 0, 0.6587], ["Na", "2a", 0, 0, 0], ["In", "2c", 0, 0, 0.5], ["In", "4i", 0.3298, 0, 0.148], ["I", "4i", 0.1524, 0, 0.0877], ["I", "4i", 0.1679, 0, 0.5967], ["I", "4i", 0.4933, 0, 0.2331]], "relaxed_in": "r²SCAN+rVV10", "starting_structure": "a calculated one from the Alexandria database"}, "ground_state": {"method": "r²SCAN+rVV10", "program": "dft", "energy_above_hull_meV_per_atom": 48, "magnetic_order": "none"}, "notes_on_the_results": {"notes": ["By Löwdin's projections, I1's p orbital along the axis of Vzz holds 1.81 electrons, and the two across it 1.84 each on average; I2's p orbital along the axis of Vzz holds 1.83 electrons, and the two across it 1.82 each on average; I3's p orbital along the axis of Vzz holds 1.81 electrons, and the two across it 1.82 each on average. These counts move charge from anions to cations, so they compare only between sites with like neighbours, and to about 0.03 electron. In our tests an imbalance of under 0.2 electron followed the gradient poorly.", "Where the asymmetry is near 1, Vzz's sign and axis say little."]}, "run_times": {"this_property": ["r²SCAN+rVV10 single point with electric field gradients (12 atoms, 96 k-points): 17 s on 16 vCPUs (Intel Xeon).", "r²SCAN+rVV10 single point (12 atoms, 96 k-points): 13 s on 16 vCPUs (AMD EPYC).", "Together these used 8.0 vCPU-minutes."]}}